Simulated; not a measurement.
{"formula": "C17H15BrO3", "space_group": "P-1", "property": "relaxed structure and formation energy", "method": {"name": "r²SCAN+rVV10", "program": "dft", "known_error": "On molecular and organic crystals with hydrogen in our tests, none with a Hubbard U, it put 14 formation energies 0.1 eV per atom below their measured enthalpies, and made volumes 5% too small, on average. Its competing phases and elements may have used any of our builds. Put on one zero, their energies agreed within 0.13 meV per atom in nine of ten, but about one magnetic run in fifty ended in another state."}, "notes": ["The hull is built from a list of measured and predicted phases of these elements, in the same method. Most of those were relaxed by a learned potential and then loosely by DFT, which in a few left the potential's cell as it was.", "The formation energy leaves out zero-point energy, which matters with so much hydrogen.", "The cohesive energy is relative to free atoms, and not to free molecules.", "An organic compound can lie far above the hull and still keep, since its bonds change only over high barriers.", "The groups are judged by their atoms' distances, and leave out bonds to metals.", "A label such as C1 counts that element's sites, in the structure's order.", "The formation energy is relative to graphite, H₂ molecules, O₂ molecules and solid Br₂.", "Our list of phases has no other structure of this formula, so none was compared."], "caution": "Some of these results are doubtful; see the notes after them.", "structure": {"cell": {"a": 7.678, "b": 9.597, "c": 9.907, "alpha": 73.7, "beta": 80.09, "gamma": 87.11}, "sites": [["C", "2i", 0.0232, 0.4324, 0.2157], ["C", "2i", 0.0229, 0.8538, 0.9107], ["C", "2i", 0.0511, 0.9351, 0.7679], ["C", "2i", 0.0971, 0.028, 0.2999], ["C", "2i", 0.145, 0.1902, 0.0164], ["C", "2i", 0.1597, 0.4951, 0.596], ["C", "2i", 0.1919, 0.2328, 0.6202], ["C", "2i", 0.1978, 0.6389, 0.5186], ["C", "2i", 0.2376, 0.3807, 0.5427], ["C", "2i", 0.2325, 0.9666, 0.6802], ["C", "2i", 0.2656, 0.0747, 0.2299], ["C", "2i", 0.289, 0.1555, 0.0878], ["C", "2i", 0.2826, 0.1135, 0.5997], ["C", "2i", 0.312, 0.6693, 0.3898], ["C", "2i", 0.3558, 0.4142, 0.4128], ["C", "2i", 0.3919, 0.5571, 0.3365], ["C", "2i", 0.4181, 0.5174, 0.8438], ["H", "2i", 0.079, 0.6333, 0.8006], ["H", "2i", 0.0777, 0.9639, 0.4105], ["H", "2i", 0.075, 0.2182, 0.702], ["H", "2i", 0.1103, 0.3628, 0.2827], ["H", "2i", 0.1, 0.4887, 0.1135], ["H", "2i", 0.1407, 0.727, 0.5597], ["H", "2i", 0.163, 0.2527, 0.9055], ["H", "2i", 0.342, 0.7805, 0.3285], ["H", "2i", 0.3274, 0.467, 0.9406], ["H", "2i", 0.3781, 0.0493, 0.2856], ["H", "2i", 0.3467, 0.5911, 0.7666], ["H", "2i", 0.4057, 0.1222, 0.5247], ["H", "2i", 0.4195, 0.1914, 0.0309], ["H", "2i", 0.4154, 0.3259, 0.373], ["H", "2i", 0.4825, 0.4198, 0.1315], ["O", "2i", 0.0531, 0.4559, 0.724], ["O", "2i", 0.3334, 0.8634, 0.6741], ["O", "2i", 0.5023, 0.5982, 0.2089], ["Br", "2i", 0.2144, 0.7988, 0.0139]], "relaxed_in": "r²SCAN+rVV10", "before_relaxation": {"source": "a measured one from the Crystallography Open Database", "space_group": "P-1", "cell": {"a": 7.764, "b": 9.701, "c": 10.272, "alpha": 72.9, "beta": 78.49, "gamma": 86.36}, "sites": [["C", "2i", 0.0285, 0.4359, 0.2187], ["C", "2i", 0.0299, 0.8545, 0.9106], ["C", "2i", 0.0579, 0.9334, 0.7701], ["C", "2i", 0.0884, 0.0312, 0.2936], ["C", "2i", 0.1379, 0.1881, 0.0155], ["C", "2i", 0.1615, 0.4941, 0.5966], ["C", "2i", 0.1942, 0.2315, 0.6226], ["C", "2i", 0.1982, 0.6371, 0.5194], ["C", "2i", 0.2394, 0.3812, 0.5442], ["C", "2i", 0.2388, 0.9669, 0.6822], ["C", "2i", 0.2563, 0.0772, 0.2223], ["C", "2i", 0.2801, 0.1552, 0.0819], ["C", "2i", 0.2875, 0.1151, 0.6024], ["C", "2i", 0.31, 0.6677, 0.3914], ["C", "2i", 0.355, 0.4146, 0.4157], ["C", "2i", 0.3902, 0.5565, 0.3394], ["C", "2i", 0.4223, 0.5153, 0.8422], ["H", "2i", 0.0612, 0.6228, 0.7943], ["H", "2i", 0.0729, 0.9743, 0.3878], ["H", "2i", 0.0914, 0.2152, 0.693], ["H", "2i", 0.0996, 0.3747, 0.2825], ["H", "2i", 0.1043, 0.4798, 0.1291], ["H", "2i", 0.1465, 0.7135, 0.5546], ["H", "2i", 0.1548, 0.2397, 0.9198], ["H", "2i", 0.3324, 0.7652, 0.3383], ["H", "2i", 0.3447, 0.4744, 0.9317], ["H", "2i", 0.3536, 0.056, 0.2684], ["H", "2i", 0.3537, 0.5775, 0.777], ["H", "2i", 0.3906, 0.1303, 0.5324], ["H", "2i", 0.3945, 0.1857, 0.0318], ["H", "2i", 0.4097, 0.3389, 0.3807], ["H", "2i", 0.4856, 0.4279, 0.1452], ["O", "2i", 0.055, 0.453, 0.7245], ["O", "2i", 0.3417, 0.8671, 0.6743], ["O", "2i", 0.4989, 0.5989, 0.2116], ["Br", "2i", 0.2188, 0.8033, 0.0074]]}}, "values": {"formation_energy_eV_per_atom": -0.127, "energy_above_hull_meV_per_atom": 243, "cohesive_energy_eV_per_atom": 5.02, "band_gap_eV": 1.86, "gap_is_direct": false, "least_direct_gap_eV": 1.88, "density_g_per_cm3": 1.67, "volume_Å3_per_atom": 9.59, "magnetic_order": "none", "covalent_groups_of_non_metals_per_formula_unit": {"C17H15BrO3": 1}, "dimensions_of_bonding": 0, "is_polar": false, "nearest_neighbours_Å": {"C–H": 1.08, "C–O": 1.24, "C–C": 1.36, "C–Br": 1.9}, "neighbours": {"C1 and C17": "3 H at 1.09 Å and 1 O at 1.42 Å", "C2": "2 C at 1.39 and 1.40 Å (122° apart) and 1 Br at 1.90 Å", "C3 and C9": "3 C at 1.40 to 1.50 Å", "C4, C5, C7, C8, C11, C12, C13, C14 and C15": "1 H at 1.08 to 1.09 Å and 2 C at 1.36 to 1.45 Å (C–C–C 119 to 125°)", "C6, C10 and C16": "1 O at 1.24 to 1.36 Å and 2 C at 1.38 to 1.50 Å", "H1, H2, H3, H4, H5, H6, H7, H8, H9, H10, H11, H12, H13, H14 and H15": "1 C at 1.08 to 1.09 Å", "O1 and O3": "2 C at 1.35 to 1.42 Å (115 to 118° apart)", "O2": "1 C at 1.24 Å", "Br": "1 C at 1.90 Å"}, "lowest_mixture_of_other_formulas": [{"formula": "C", "share_of_atoms": 0.417}, {"formula": "(H3O)Br·2H2O", "space_group": "Cc", "share_of_atoms": 0.306, "formation_energy_eV_per_atom": -0.978, "structure_is_from": "the Materials Project"}, {"formula": "CH4", "space_group": "I-43m", "share_of_atoms": 0.278, "formation_energy_eV_per_atom": -0.258, "structure_is_from": "the Materials Project"}], "energy_above_that_mixture_meV_per_atom": 243}, "measured": ["Measured at 110 K: a = 7.764 Å, b = 9.701 Å, c = 10.272 Å, α = 72.90°, β = 78.49° and γ = 86.36° (Jasinski et al., Acta Crystallographica E, 2010; COD 2226855). The relaxed volume is 4.8% smaller. In the measured cell, the relaxed fractional coordinates put every atom but H within 0.12 Å of its measured place, and every H within 0.28 Å. A measured place of H is often rough, above all where it was found with X-rays, which hardly see H and put it too near the atom that it is bonded to."], "notes_on_the_results": {"notes": ["DFT reaches this structure both by itself and after a learned potential has taken the relaxation's first steps. No distortion of lower symmetry was looked for, except any that an order of spins or orbitals brings, so the crystal may be unstable against one.", "The strongest bonds, judged by their lengths, form separate C₁₇H₁₅O₃Br groups, and the shortest contact between those is H–H at 2.06 Å. Between atoms other than H it is C–O at 3.28 Å.", "No moments survive from a start with parallel spins.", "The band gap is indirect, from the zone-boundary point k = (0.5, 0, 0) to the zone-boundary point k = (0.5, 0.5, 0.5). The least direct gap lies at the zone-boundary point k = (0.5, 0.5, 0.5). Here k is in the reciprocal axes of the conventional cell.", "In our tests on crystals of molecules, so narrow a gap in r²SCAN+rVV10 was typically 25 to 40% narrower than HSE06's, which may itself be too narrow."]}, "run_times": {"relaxation_and_ground_state": ["The learned potential PET-MAD, first guess at the structure, which DFT may not use (72 atoms): 54 s on 4 vCPUs (AMD EPYC).", "r²SCAN+rVV10 single point, 2 runs (72 atoms, 18 k-points, spin-polarised): 13 to 32 s each on 16 vCPUs.", "r²SCAN+rVV10 relaxation, 5 runs (72 atoms): from 15 s (12 k-points, 8 steps) to 48 s (18 k-points, 13 steps) on 16 vCPUs (Intel Xeon), summing to 2.3 min.", "r²SCAN+rVV10 single point with band energies, 2 runs (72 atoms, 18 k-points): 20 s (bands at 82 k-points) and 22 s (bands at 37 k-points) on 16 vCPUs.", "Together these used 63 vCPU-minutes."]}}